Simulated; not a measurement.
{"formula": "RbSrDyCl6", "space_group": "P-31c", "property": "relaxed structure and formation energy", "method": {"name": "r²SCAN+rVV10", "program": "our DFT code"}, "notes": ["A learned potential took the relaxation's first steps, and DFT finished it. No distortion of lower symmetry was looked for, except any that an order of spins or orbitals brings, so the crystal may be unstable against one.", "The hull is built from a list of measured and predicted phases of these elements, in the same method. Most of those were relaxed by a learned potential and then loosely by DFT, which in a few left the potential's cell as it was.", "Our list of phases has no other structure of this formula, so none was compared.", "Dy is calculated as trivalent, with its 4f electrons held in the core, so their moment and levels are left out. Its PAW file is pslibrary's, regenerated with an added f projector that was set by agreement with VASP.", "Holding 4f in the core leaves false steps in formation energy from one lanthanide to the next. The energy above the hull mostly cancels these steps. A frozen 4f shell overstates the lanthanides' contraction. In our r²SCAN tests against measured cells, insulators' volumes were typically 2% too large with Pr or Nd and 1 to 2% too small with Dy to Tm, against 0.5% too large with Y, La or Lu.", "The gap in r²SCAN+rVV10 is usually too narrow, but the 4f levels that are left out, above all Pr's and Tb's, can really lie inside a wide gap, and make the real one narrower still."], "values": {"formation_energy_eV_per_atom": -2.678, "energy_above_hull_meV_per_atom": 53, "band_gap_eV": 6.03, "gap_is_direct": false, "least_direct_gap_eV": 6.06, "density_g_per_cm3": 3.01, "volume_Å3_per_atom": 33.58, "magnetic_order_without_4f_moments": "none", "dimensions_of_bonding": 3, "is_polar": false, "nearest_neighbours_Å": {"Dy–Cl": 2.64, "Sr–Cl": 2.88, "Rb–Cl": 3.24}, "neighbours": {"Rb": "6 Cl at 3.24 Å [RbCl₆ octahedron, angles 86 to 94°]", "Sr": "6 Cl at 2.88 Å [SrCl₆ octahedron, angles 76 to 95°]", "Dy": "6 Cl at 2.64 Å [DyCl₆ octahedron, angles 85 to 95°]", "Cl": "1 Dy at 2.64 Å, 1 Sr at 2.88 Å and 1 Rb at 3.24 Å"}, "lowest_mixture_of_other_formulas": [{"formula": "RbDy2Cl7", "space_group": "Pnma", "share_of_atoms": 0.556, "formation_energy_eV_per_atom": -2.68, "structure_is_from": "the Materials Project"}, {"formula": "RbSr2Cl5", "space_group": "P2_1/c", "share_of_atoms": 0.444, "formation_energy_eV_per_atom": -2.795, "structure_is_from": "the Materials Project"}], "energy_above_that_mixture_meV_per_atom": 53}, "structure": {"cell": {"a": 7.314, "c": 13.048}, "sites": [["Rb", "2b", 0, 0, 0], ["Sr", "2c", "1/3", "2/3", 0.25], ["Dy", "2d", "2/3", "1/3", 0.25], ["Cl", "12i", 0.0251, 0.3856, 0.634]], "relaxed_in": "r²SCAN+rVV10", "before_relaxation": {"source": "a calculated one from the Alexandria database", "space_group": "P-31c", "cell": {"a": 7.387, "c": 13.94}, "sites": [["Rb", "2b", 0, 0, 0], ["Sr", "2c", "1/3", "2/3", 0.25], ["Dy", "2d", "2/3", "1/3", 0.25], ["Cl", "12i", 0.0258, 0.384, 0.6411]]}}, "notes_on_the_results": {"notes": ["Through its 6 Cl, Sr shares edges with 3 Dy. Through its 6 Cl, Dy shares edges with 3 Sr. That count leaves out Rb.", "The formation energy is relative to bcc Rb, fcc Sr (ferromagnetic in r²SCAN+rVV10, unlike the real metal; the moments lower that metal by about 8 meV per Sr atom), hcp Dy (taken without spin, though weak 5d moments would lower that metal by about 20 meV per atom in r²SCAN with 4f frozen) and Cl₂ molecules.", "No moments survive from a start with parallel spins.", "The band gap is indirect, from a point near k = (0.22, 0, 0) to M. At their nearest, the two edges' k-points lie 0.28 Å⁻¹ apart. The least direct gap lies at M. Here k is in the reciprocal axes of the conventional cell."], "on_the_method": {"known_error": "On compounds with a large volume per atom in our tests, it missed measured formation enthalpies by 0.06 eV per atom and volumes by 1.7% on average. Its competing phases and elements may have used any of our builds. Put on one zero, their energies agreed within 0.13 meV per atom in nine of ten, but about one magnetic run in fifty ended in another state."}}, "run_times": {"relaxation_and_ground_state": ["The learned potential PET-OMat, first guess at the structure, which DFT may not use (18 atoms): 10 s on 4 vCPUs (AMD EPYC).", "Our DFT code, r²SCAN+rVV10 single point, 2 runs (18 atoms): 10 s (75 k-points) and 21 s (32 k-points, spin-polarised) on 16 vCPUs (Intel Xeon).", "Our DFT code, r²SCAN+rVV10 relaxation, 2 runs (18 atoms, 32 k-points): 10 s (7 steps) and 10 s (2 steps) on 16 vCPUs.", "Our DFT code, r²SCAN+rVV10 single point with band energies, 2 runs (18 atoms, 32 k-points): 7 s (bands at 26 k-points) and 10 s (bands at 24 k-points) on 16 vCPUs.", "Together these used 19 vCPU-minutes."]}}